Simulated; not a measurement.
{"step": "SiH3CH3* → SiH2CH3* + H*", "covered_by": "Si*, 12 in the cell, or 7.6 a nm²", "face": "IrSi(011)", "about": "Part of a network of reactions for the thermal atomic layer deposition of IrSi on itself. The slab was cut from the crystal at rev-vdW-DF2's lattice (a = 5.556, b = 3.295, c = 6.265 Å), and is 7.4 Å thick, with its lowest 50% of atoms held and Si outermost. In rev-vdW-DF2 it had the lowest surface energy, by only 1 to 3%, of 38 endings of 9 low-index faces that aren't polar, each in its smallest cell, at chemical potentials midway between those of the film's equilibria with its two neighbouring solids. In rev-vdW-DF2's tests of this slab with Cl, CO and an adatom, a finer k-mesh than the energies' moved an energy of adsorption by up to 0.03 eV (1.6%), and more held layers by 0.07 eV (4.1%), where the percentages are of those energies' mean size.", "method": "Plane-wave PAW DFT in our DFT code. rev-vdW-DF2 made the structures and vibrations, from starts that learned potentials proposed, and r²SCAN+rVV10, optB88-vdW and RPBE are single points on those structures. optB88-vdW is close kin to rev-vdW-DF2, so their agreement shows little. RPBE has no dispersion, so it binds large fragments too weakly, to the slab and to each other. A star marks what is adsorbed. Energies are electronic, with no zero-point energy unless they say so. PET-MAD ran with D3 dispersion. The slab is Ir48Si48, with its lowest 48 atoms held, in a cell of 1.57 nm² by 27.5 Å, with a dipole correction. Its k-mesh is 2×2 shifted for structures and 2×2 shifted for energies, which are extrapolated from a Gaussian smearing of 0.2 eV. Each energy had a search for lower electronic states. rev-vdW-DF2's also tested for a magnet, and the other methods have spin only where it found one. In a bond or a structure the slab's atoms are marked (s) and the layer's (l), and z is from the slab's highest atom under the layer alone. Atoms count as bonded within 1.22 times the sum of their covalent radii plus 0.1 Å, and hollows of different stacking aren't told apart. Wavenumbers are with the slab held still, so by the reduced mass the stretch of a bond to one of its atoms is too low, by up to about half where that atom is much the lighter. The layer is held still too, so the stretch of a heavy atom's bond to one of its light atoms can be several times too low. The layer serves as the surface. Its atoms stay near their places in the lowest arrangement found in which all touch the slab, and none of the slab's moves by over about 1.8 Å. Each energy is taken against that layer alone. Whatever the equation names is added to the whole layer. Whether such a layer would form, or last at a process's temperature, isn't tested here. Each reactant and product is at its lowest found, in a cell of its own with the whole layer. But SiH3CH3* was sought by landing the free molecule, so a lower form may lie behind a barrier. A path may pass through such a form, and the values still count from the given one.", "the_layer_alone_in_rev-vdW-DF2": {"copies_by_their_bonds": {"Si to 2 Ir and 1 Si": 8, "Si to 2 Ir": 4}, "contacts_of_bonding_length_between_copies": {"Si–Si": 12}}, "search": "The learned potential PET-MAD began 18 scans and 40 guesses with the bonds half made, and refined the lowest. DFT tried 3 of its lowest paths, and a lower one may exist. Moves between sites are taken to be faster than the step.", "known_errors": ["Against 15 barriers of small molecules on Ru, Rh, Ir and NiAl, derived from measurements (three are those of functionals that match molecular beams, one of them RPBE), the mean absolute error was 0.41 eV (46% of the mean size) in rev-vdW-DF2, 0.50 (55%) in r²SCAN+rVV10, 0.35 (39%) in optB88-vdW and 0.16 (18%) in RPBE. On average rev-vdW-DF2 put the 7 from the gas 0.56 eV (77%) too low, the 5 splittings on the surface 0.29 eV (31%) too low and the 3 recombinations 0.28 eV (22%) too high. In rev-vdW-DF2, 29 differences between them of over 0.2 eV (0.87 on average) were 58% off, and 86% had the right sign. So rev-vdW-DF2 missed our pass mark (0.2 eV and 25%, with differences under 50% off and 85% right in sign). RPBE met it. Trends between faces are barely tested. No measured case had a halogen, a precursor or a large ligand, or was on Mo or a silicide.", "That check is of clean faces. Among spectators only two values were checked, water's binding among O on Ru and CO's barrier to burning among O on Rh (with 0.44 of a layer, against the measured 0.5), and the mean absolute error was 0.18 eV (20% of the mean size) in rev-vdW-DF2, 0.33 (37%) in r²SCAN+rVV10, 0.18 (21%) in optB88-vdW and 0.27 (30%) in RPBE. These are too few for a pass.", "A lower arrangement may exist. A fragment that is no step's reactant has seldom had such a start.", "Of 161 random states and tops on covered faces, a search twice as long from another seed found one lower by over 0.1 eV for 29 (18%), by 1.12 eV at most, and only a higher one for 25. It found one for 1 of the 2 that had none.", "In 14 random cases with no spin in the narrower cells, VASP's r²SCAN+rVV10 gave the saddles' heights over their two ends within 0.008 eV of this program's on average (1.0% of their mean size), and 0.04 eV at worst."], "outcome": "The top is a saddle that was converged on DFT's forces, with a negative curvature along its mode. DFT relaxations from its two sides gave the structures before and after it. Those could stop at 0.05 eV/Å, so either may be a shelf and no true minimum.", "top_above_the_reactants_eV": {"covered": {"rev-vdW-DF2": 0.23, "r²SCAN+rVV10": 0.19, "optB88-vdW": 0.29, "RPBE": 0.35, "range": "0.16 eV, 60% of their mean size (0.10 eV without RPBE)"}, "clean": {"rev-vdW-DF2": 0.04, "r²SCAN+rVV10": 0.07, "optB88-vdW": 0.04, "RPBE": 0.1}}, "top_above_the_free_molecule_eV": {"covered": {"rev-vdW-DF2": -0.17, "r²SCAN+rVV10": -0.21, "optB88-vdW": -0.16, "RPBE": 0.55, "range": "0.76 eV, 279% of their mean size (0.05 eV without RPBE)", "signs": "differ, but only by RPBE's"}, "clean": {"rev-vdW-DF2": -0.35, "r²SCAN+rVV10": -0.42, "optB88-vdW": -0.37, "RPBE": 0.24}}, "top_above_the_products_eV": {"covered": {"rev-vdW-DF2": 1.12, "r²SCAN+rVV10": 1.38, "optB88-vdW": 1.2, "RPBE": 1.23, "range": "0.26 eV, 21% of their mean size (0.26 eV without RPBE)"}, "clean": {"rev-vdW-DF2": 1.6, "r²SCAN+rVV10": 1.95, "optB88-vdW": 1.35, "RPBE": 1.38}}, "reaction_energy_eV": {"covered": {"rev-vdW-DF2": -0.89, "r²SCAN+rVV10": -1.19, "optB88-vdW": -0.91, "RPBE": -0.88, "range": "0.31 eV, 32% of their mean size (0.30 eV without RPBE)", "signs": "agree"}, "clean": {"rev-vdW-DF2": -1.56, "r²SCAN+rVV10": -1.88, "optB88-vdW": -1.32, "RPBE": -1.27}}, "rise_of_the_top_from_the_clean_face_eV": {"rev-vdW-DF2": 0.18, "r²SCAN+rVV10": 0.22, "optB88-vdW": 0.21, "RPBE": 0.31, "range": "0.13 eV, 57% of their mean size (0.04 eV without RPBE)", "signs": "agree"}, "rates": {"about": "By transition-state theory, at kT/h over the highest in free energy of the top and the two sides, with no tunnelling, diffusion or count of equivalent paths. Where two fragments meet, a constant is per site, and is to be multiplied by both coverages. The adsorbate's atoms vibrate harmonically on a rigid slab, with imaginary modes and those under 50 cm⁻¹ raised to that, which understates the entropy of what is loosely bound. They leave out the layer's own vibrations and the entropy of its arrangements.", "°C": [200, 300, 400], "forward": {"rev-vdW-DF2_zero_point_change_to_the_top_eV": -0.05, "rev-vdW-DF2_prefactor_over_the_top_at_300_°C_per_s": "2.0e+11", "log10_rate_constant_per_s": {"rev-vdW-DF2": [9.5, 9.8, 10.0], "r²SCAN+rVV10": [9.9, 10.1, 10.3], "optB88-vdW": [8.8, 9.2, 9.5], "RPBE": [8.2, 8.7, 9.1], "range": [1.7, 1.4, 1.2], "range_without_RPBE": [1.1, 0.9, 0.8]}}, "backward": {"rev-vdW-DF2_zero_point_change_to_the_top_eV": -0.05, "rev-vdW-DF2_prefactor_over_the_top_at_300_°C_per_s": "4.4e+12", "log10_rate_constant_per_s": {"rev-vdW-DF2": [1.3, 3.3, 4.7], "r²SCAN+rVV10": [-1.5, 1.0, 2.7], "optB88-vdW": [0.4, 2.6, 4.1], "RPBE": [0.1, 2.3, 3.9], "range": [2.8, 2.3, 2.0], "range_without_RPBE": [2.8, 2.3, 2.0]}}, "from_the_gas": {"about": "Of an ideal gas that is trapped at every collision, and then either leaves or takes this step, on 15 sites a nm².", "collisions_per_site_and_s_at_10_Pa": [12000.0, 11000.0, 10000.0], "log10_chance_per_collision": {"rev-vdW-DF2": [-1.7, -1.9, -2.0], "r²SCAN+rVV10": [-1.2, -1.5, -1.7], "optB88-vdW": [-1.7, -1.9, -2.0], "RPBE": [-9.3, -8.2, -7.4], "range": [8.1, 6.7, 5.7], "range_without_RPBE": [0.5, 0.4, 0.3]}}}, "in_rev-vdW-DF2": {"apart": {"SiH3CH3*": "no bond to the slab", "SiH2CH3*": "Si to 1 Si", "H*": "H to 1 Si"}, "along_the_path": {"before": {"eV_against_the_top_on_the_structures_mesh": -0.23, "parting_Si5–H6_Å": 1.51, "bonded": "no bond to the slab"}, "top": {"eV_against_the_top_on_the_structures_mesh": 0.0, "parting_Si5–H6_Å": 1.68, "bonded": "Si to 1 Si; H to 1 Si"}, "after": {"eV_against_the_top_on_the_structures_mesh": -1.03, "parting_Si5–H6_Å": 3.46, "bonded": "Si to 1 Si; H to 1 Si"}}, "at_the_top": {"bonds_to_the_slab_Å": {"Si5–Si(l)": [2.9], "H6–Si(s)": [1.75]}, "own_bonds_Å": {"C1–H2": 1.1, "C1–H3": 1.1, "C1–H4": 1.1, "C1–Si5": 1.88, "Si5–H6": 1.68, "Si5–H7": 1.5, "Si5–H8": 1.5}, "bader_charge_e": -0.18, "bader_charges_e": {"C1": -0.72, "H2": 0.02, "H3": 0.02, "H4": 0.02, "Si5": 2.38, "H6": -0.6, "H7": -0.65, "H8": -0.65}, "work_function_eV": {"the_layer_alone": 4.72, "with_it": 4.57}, "wavenumbers_cm-1": "179i 47 66 133 170 182 400 473 575 596 678 789 830 861 951 1232 1350 1403 1404 2075 2111 2936 3007 3029", "structure_Å": "C1 0.00 0.00 3.88; H2 0.19 0.96 3.38; H3 -0.23 0.21 4.94; H4 0.92 -0.60 3.84; Si5 -1.47 -0.88 3.10; H6 -1.62 -0.23 1.56; H7 -1.67 -2.26 3.64; H8 -2.72 -0.15 3.49; Si(l) -0.22 -2.45 1.00; Si(s) -1.86 0.36 -0.07"}}, "notes": ["SiH3CH3* is taken as it lands from the gas, with no full bond from its Si to the slab. A form with one may be much lower, and may be the one in which it lands on another face.", "On the clean face, the saddle's mode hardly changes the reacting Si–H distance, so it's mainly another motion, such as a turn, a slide or an approach to the slab.", "In RPBE the reactant lies above the free molecule at this structure, so barriers and rates from that state mean little there."], "doubts": ["Some of these results are doubtful; see the notes after them."], "notes_on_the_results": {"doubts": ["On PET-MAD 8 of 40 starts of SiH3CH3* on the clean face broke up, so it may split as it lands. Its state is only the lowest that stayed whole."]}, "run_times": ["a search for a fragment's layers with the learned potential PET-MAD (132 atoms): 5,184 s on 16 vCPUs (AMD EPYC).", "anneals by molecular dynamics, and relaxations with a learned potential, and not DFT (108 atoms): 85 s on one shared H100.", "relaxations with a learned potential, and not DFT (108 atoms): 2 s on one shared H100.", "rev-vdW-DF2 relaxation of a slab in our DFT code, 5 runs (108 atoms): 117 to 348 s each on 16 vCPUs (AMD EPYC, Intel Xeon).", "rev-vdW-DF2 single point on a slab in our DFT code, with a search for lower electronic states, 4 runs (108 to 116 atoms): 28 to 1,047 s each on 16 vCPUs (AMD EPYC, Intel Xeon).", "a search for a fragment's poses with the learned potential PET-MAD (116 atoms): 495 s on 16 vCPUs (Intel Xeon).", "a search for a step's saddles with the learned potential PET-MAD (116 atoms): 1,068 s on 16 vCPUs (AMD EPYC).", "rev-vdW-DF2 search for a saddle and its ends in our DFT code, with the learned potential PET-MAD choosing the steps (116 atoms): 1,538 s on 16 vCPUs (Intel Xeon).", "r²SCAN+rVV10 single point on a slab in our DFT code, with a search for lower electronic states, 2 runs (108 to 116 atoms): 169 to 253 s each on 16 vCPUs (AMD EPYC, Intel Xeon).", "optB88-vdW single point on a slab in our DFT code, with a search for lower electronic states, 2 runs (108 to 116 atoms): 82 to 114 s each on 16 vCPUs (Intel Xeon).", "RPBE single point on a slab in our DFT code, with a search for lower electronic states, 2 runs (108 to 116 atoms): 29 to 118 s each on 16 vCPUs (AMD EPYC, Intel Xeon).", "rev-vdW-DF2 force constants of an adsorbate by finite differences in our DFT code, 2 runs (116 atoms): 480 to 749 s each on 16 vCPUs (AMD EPYC, Intel Xeon)."]}